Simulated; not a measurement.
{"formula": "CsSrTiBr6", "space_group": "P1", "property": "band gap", "method": {"name": "HSE06, without phonons or spin–orbit coupling", "program": "dft", "known_error": "In our tests on 44 magnetic insulators of 3d metals, HSE06 missed the measured gap, mostly an edge of absorption, by 0.7 eV on average, and was usually too wide."}, "notes": ["The least direct gap is taken within one spin.", "Excitations within a partly filled d shell can absorb light far below this gap.", "Coordinates of k are in the reciprocal axes of the conventional cell.", "The remaining notes are on the crystal's structure and ground state.", "r²SCAN+U+rVV10 can choose the wrong magnetic order, or give one to a crystal that really has none.", "A U can give moments to a compound with one d electron that really has none, as it does the metal SrVO₃, and VO₂, whose ions really pair.", "With a U, an order of the d orbitals can distort a crystal far more than it really does."], "caution": "The crystal's structure or ground state is in some doubt; see the notes after the results.", "structure": {"cell": {"a": 6.347, "b": 7.287, "c": 7.326, "alpha": 60.75, "beta": 89.6, "gamma": 89.51}, "sites": [["Cs", "1a", 0, 0, 0], ["Sr", "1a", 0.3945, 0.3323, 0.3296], ["Ti", "1a", 0.2909, 0.6698, 0.6637], ["Br", "1a", 0.0474, 0.9969, 0.5344], ["Br", "1a", 0.0483, 0.5391, 0.4699], ["Br", "1a", 0.0493, 0.4701, 0.9964], ["Br", "1a", 0.5185, 0.3336, 0.7402], ["Br", "1a", 0.5212, 0.9123, 0.3359], ["Br", "1a", 0.5228, 0.7402, 0.9097]], "relaxed_in": "r²SCAN+U+rVV10 (U = 1.4 eV on Ti)", "starting_structure": "a calculated one from the Alexandria database"}, "values": {"band_gap_eV": 2.64, "gap_type": "indirect, but nearly direct", "valence_top_at": "zone-boundary point k = (0, 0, 0.5)", "conduction_bottom_at": "Γ", "least_direct_gap_eV": 2.66, "least_direct_gap_at": "zone-boundary point k = (0, 0, 0.5)", "sizes_of_the_largest_moments_within_atomic_spheres_μB": {"Ti": 0.87}}, "ground_state": {"method": "r²SCAN+U+rVV10", "program": "dft", "energy_above_hull_meV_per_atom": 62, "band_gap_eV": 1.69, "magnetic_order": "ferromagnetic", "kind_of_order_is_decided_in_this_method": false}, "notes_on_the_results": {"notes": ["Both edges belong to the majority spin.", "The remaining notes are on the crystal's structure and ground state.", "The crystal's relaxation moved far from the starting structure.", "The crystal's relaxation began in space group P312 with 9 atoms in the primitive cell, and didn't keep that symmetry.", "The magnetic order is undecided, since the lowest states are too close to rank with confidence.", "The gap depends on the order: in r²SCAN+U+rVV10 and on the same k-points, another state, with opposed spins and no net moment, has a gap that is 0.07 eV wider."]}, "run_times": {"this_property": ["HSE06 single point with band energies (9 atoms, 36 k-points, bands at 6 k-points, spin-polarised): 56 s on 16 vCPUs (Intel Xeon)."]}}